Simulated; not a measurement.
{"formula": "Ti5C4O", "space_group": "R-3m", "property": "electron–phonon coupling and superconductivity", "method": {"name": "Harmonic phonons and their coupling to the electrons by linear response in r²SCAN, without spin–orbit coupling, and then the isotropic Eliashberg equations, with an assumed μ* of 0.13, the conventional value (arXiv:cond-mat/9604124), which we take at the phonons' root mean square energy", "program": "dft", "known_error": "In our tests on 39 superconductors it gave 0.3 to 5.5 times the measured transition temperature, and typically 1.3 times, on 20 its λ was typically 1.5 times the value inferred from experiment, and a few metals that hardly superconduct, or don't, got transitions of up to 12 K."}, "notes": ["The mesh of phonons stands for a supercell 12 Å wide. The electrons' smearing of 0.4 eV, with which the phonons were calculated, can hide a weak charge-density wave. For the sums over the Fermi surface, the phonons and their coupling were interpolated onto a much denser mesh.", "Our own script gets the gap at 0 K, which is Δ and not 2Δ, from the isotropic transition by Mitrović's fit, the coherence length from that gap, and the penetration depth from λ and the plasma energy, as means over directions for a crystal without defects."], "caution": "Some of these results are doubtful; see the notes after them.", "values": {"electron_phonon_coupling_lambda": 1.08, "lambda_by_the_element_that_moves": {"Ti": 0.73, "C": 0.26, "O": 0.09}, "three_lowest_branches_share_of_lambda_percent": 27, "most_strongly_coupled_share_of_the_zone_that_gives_half_of_lambda_percent": 40, "superconducting_temperature_K": 27, "superconducting_temperature_at_other_mu_star_K": {"0.10": 32, "0.16": 22}, "superconducting_temperature_anisotropic_K": 26, "superconducting_temperature_by_mcmillans_formula_K": 27, "superconducting_temperature_by_allen_and_dynes_formula_K": 29, "superconducting_gap_meV": 4.6, "gap_spread_percent": 32, "london_penetration_depth_nm": 74, "coherence_length_nm": 7.8, "sommerfeld_coefficient_with_phonon_enhancement_mJ_per_K2_per_mol_of_formula_units": 22, "states_of_both_spins_at_fermi_level_per_eV_per_atom": 0.45, "plasma_energy_eV": 3.8, "root_mean_square_fermi_speed_1e6_m_per_s": 0.36, "coupling_weighted_logarithmic_mean_phonon_energy_meV": 35, "coupling_weighted_root_mean_square_phonon_energy_meV": 44, "lambda_times_mean_square_phonon_energy_meV2": 2100, "phonon_energy_below_which_half_of_lambda_lies_meV": 31, "highest_phonon_energy_meV": 90}, "structure": {"cell": {"a": 3.058, "c": 37.432}, "sites": [["Ti", "3a", 0, 0, 0], ["Ti", "6c", 0, 0, 0.2031], ["Ti", "6c", 0, 0, 0.3988], ["C", "6c", 0, 0, 0.1011], ["C", "6c", 0, 0, 0.2999], ["O", "3b", 0, 0, 0.5]], "relaxed_in": "r²SCAN", "starting_structure": "a calculated one, made by putting other elements into a structure from the Materials Project or the Crystallography Open Database and relaxing it with the learned potential PET-OMat"}, "ground_state": {"method": "r²SCAN", "program": "dft", "energy_above_hull_meV_per_atom": 38, "magnetic_order": "none"}, "notes_on_the_results": {"notes": ["The density of states is averaged over much less than 0.1 eV, and a mean over that range differs from it.", "The anisotropic transition temperature is from equations that let the gap vary over the Fermi surface, and follow the density of states away from the Fermi level. At a quarter of that temperature, the middle 90% of the states at the Fermi level have gaps of 3.57 to 4.99 meV, a spread of 32% of their mean.", "With an eighth of the points on the mesh for the Fermi surface, λ comes out 2% lower, and the transition 0.8 K lower. The full mesh's density of states is within 3% of the converged one. The phonons' own mesh wasn't refined. At q = (0, 0, 1.5) and q = (0.5, 0, 0.5) in the reciprocal axes of the cell that is given, where a distortion would double the primitive cell, the phonons are merely interpolated, so an instability there could be missed.", "The remaining notes are on the crystal's structure and ground state.", "Another structure of this formula, one built by analogy with a form of Hf₅C₄O, in space group C2/m, lies 31 meV per atom below the crystal."]}, "run_times": {"this_property": ["r²SCAN single point, 2 runs (10 atoms): 6 s (121 k-points) and 14 s (1,024 k-points) on 4 vCPUs (AMD EPYC).", "r²SCAN relaxation (10 atoms, 400 k-points, 4 steps): 8 s on 16 vCPUs (AMD EPYC).", "r²SCAN DFPT electron–phonon coupling with its ground state, Boltzmann resistivity and Eliashberg equations (10 atoms, 432 k-points, 16-point q-mesh, 8,192-point fine k- and q-mesh): 28 min on 60 vCPUs (Intel Xeon).", "Together these used 28 vCPU-hours."]}}